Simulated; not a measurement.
{"fragment": "CH3N(CH3)CH2CH", "formula": "C4H9N", "face": "NiSi(010)", "about": "Part of a network of reactions for the thermal atomic layer deposition of NiSi on itself. The slab was cut from the crystal at rev-vdW-DF2's lattice (a = 5.156, b = 3.364, c = 5.600 Å), and is 6.7 Å thick, with its lowest 40% of atoms held and Ni and Si outermost. In rev-vdW-DF2 its surface energy is 16% above that of the lowest face that was tried, (111), at chemical potentials midway between those of the film's equilibria with its two neighbouring solids. In rev-vdW-DF2's tests of this slab with Cl, CO and an adatom, a finer k-mesh than the energies' moved an energy of adsorption by up to 0.01 eV (0.9%), a wider cell (where the site was the same) by 0.05 eV (3.9%), and more held layers by 0.03 eV (2.3%), where the percentages are of those energies' mean size. Large adsorbates in the wide cell also shift the top atoms sideways, by up to 0.5 Å, which those tests don't cover. ", "method": "Plane-wave PAW DFT. rev-vdW-DF2 made the structures and vibrations, from starts that learned potentials proposed, and r²SCAN+rVV10, optB88-vdW and RPBE are single points on those structures. optB88-vdW is close kin to rev-vdW-DF2, so their agreement shows little, and RPBE has no dispersion, so it binds large fragments too weakly. A star marks what is adsorbed. Each fragment is alone in its cell on a clean face, where a film that grows is crowded and rough. Energies are electronic, with no zero-point energy unless they say so. The slab is Ni40Si40, with its lowest 32 atoms held, in a cell of 1.16 nm² by 25 Å, with a dipole correction. Its k-mesh is 2×2 shifted for structures and 3×3 shifted for energies, which are extrapolated from a Gaussian smearing of 0.2 eV. Each energy had a search for lower electronic states. rev-vdW-DF2's also tested for a magnet, and the other methods have spin only where it found one. Free molecules and solids were relaxed in rev-vdW-DF2 too, in cells and meshes of their own, and each method has one cutoff for them and the slab. Atoms count as bonded within 1.22 times the sum of their covalent radii plus 0.1 Å, and hollows of different stacking aren't told apart. Wavenumbers are with the slab held still, so by the reduced mass the stretch of a bond to one of its atoms is too low, by up to about half where that atom is much the lighter.", "search": "The learned potential PET-MAD relaxed 112 starts, which were made by docking it at random sites. It then tried 96 changes to the lowest. Another learned potential relaxed 144 more starts. DFT relaxed 4 of the proposed structures.", "known_errors": ["Against 9 binding energies of H, O and small molecules on Ru, Rh and Ir, derived from measurements, the mean absolute error was 0.33 eV (29% of the mean size) in rev-vdW-DF2, 0.49 (43%) in r²SCAN+rVV10, 0.33 (29%) in optB88-vdW and 0.29 (25%) in RPBE. In rev-vdW-DF2, all of them were too strong. RPBE's error is mostly that of NH₃ and two alkanes, which it binds too weakly or not at all. In rev-vdW-DF2, 7 differences between them of over 0.2 eV (0.61 on average) were 25% off, and 100% had the right sign. So rev-vdW-DF2 missed our pass mark (0.2 eV and 25%, with differences under 50% off and 85% right in sign). Trends between faces are barely tested. No measured case had a halogen, a precursor or a large ligand, or was on Mo or a compound.", "A random 75 early fragments were searched again, about three times as hard and from another seed. In rev-vdW-DF2 that found a state over 0.1 eV lower (3% of a mean formation energy) in 6 of them, by at most 0.8 eV. The larger ones among them had had about 50 to 65 starts on PET-MAD, where later ones have 112."], "first_starts_that_became_something_else_on_PET-MAD": {"CH3N(CH3)CHCH2*": 3, "CH3N(CH3)CHCH* + H*": 2}, "formation_energy_eV": {"reaction": "4 CH4(g) + NH3(g) → CH3N(CH3)CH2CH* + 5 H2(g)", "rev-vdW-DF2": 2.44, "r²SCAN+rVV10": 2.63, "optB88-vdW": 2.39, "RPBE": 4.32, "range": "1.93 eV, 66% of their mean size (0.24 eV without RPBE)", "signs": "agree"}, "in_rev-vdW-DF2": {"bonded": "C to 2 Si; N to 1 Ni", "bonds_to_the_slab_Å": {"C1–Si(s)": [1.96, 1.96], "N6–Ni(s)": [2.09]}, "own_bonds_Å": {"C1–C3": 1.53, "C3–N6": 1.49, "N6–C7": 1.48, "N6–C11": 1.48}, "bader_charge_e": -1.12, "bader_charges_e": {"C1": -1.2, "C3": 0.29, "N6": -0.93, "C7": 0.29, "C11": 0.29}, "work_function_eV": {"clean": 5.01, "with_it": 4.03}, "d_band_centre_of_the_bonded_atoms_when_clean_eV": -1.77, "largest_move_of_a_slab_atom_Å": 0.59, "wavenumbers_cm-1": "81 128 140 204 228 263 291 332 427 436 464 498 605 824 889 904 950 999 1017 1080 1114 1150 1179 1216 1262 1344 1382 1406 1421 1422 1432 1443 1445 2868 2892 2899 2907 2958 2986 2997 3031 3033", "poses_and_their_eV_above_it_on_the_structures_mesh": [["C to 2 Si; N to 1 Ni", 0.0], ["C to 2 Si; N to 1 Si", 0.22], ["C to 2 Si; N to 1 Ni", 0.28], ["C to 1 Ni and 1 Si; N to 1 Si", 0.47]], "structure_Å": "C1 0.00 0.00 1.33; H2 -0.69 -0.64 1.89; C3 0.83 0.89 2.26; H4 0.77 1.95 1.95; H5 0.45 0.84 3.30; N6 2.29 0.58 2.27; C7 2.54 -0.69 3.00; H8 1.96 -1.51 2.56; H9 2.25 -0.58 4.07; H10 3.61 -0.95 2.93; C11 3.00 1.66 3.00; H12 4.07 1.44 3.03; H13 2.85 2.61 2.47; H14 2.61 1.74 4.03; Si(s) 1.04 -1.00 0.00; Si(s) -1.06 1.04 0.04; Ni(s) 2.92 0.41 0.28"}, "run_times": ["a search for a fragment's poses with the learned potential PET-MAD (94 atoms): 759 s on 16 vCPUs (AMD EPYC).", "relaxations with a learned potential, and not DFT (94 atoms): 30 s on one shared H100.", "rev-vdW-DF2 relaxation of a slab, 5 runs (80 to 94 atoms): 40 to 341 s each on 16 vCPUs (AMD EPYC, Intel Xeon).", "rev-vdW-DF2 single point on a slab, with a search for lower electronic states, 3 runs (80 to 94 atoms): 38 to 571 s each on 16 vCPUs (Intel Xeon).", "r²SCAN+rVV10 single point on a slab, with a search for lower electronic states, 2 runs (80 to 94 atoms): 169 to 477 s each on 16 vCPUs (AMD EPYC, Intel Xeon).", "optB88-vdW single point on a slab, with a search for lower electronic states, 2 runs (80 to 94 atoms): 35 to 109 s each on 16 vCPUs (AMD EPYC, Intel Xeon).", "RPBE single point on a slab, with a search for lower electronic states, 2 runs (80 to 94 atoms): 28 to 90 s each on 16 vCPUs (AMD EPYC, Intel Xeon).", "rev-vdW-DF2 force constants of an adsorbate by finite differences in the DFT code, 3 runs (94 atoms): 485 to 1,434 s each on 16 vCPUs (AMD EPYC, Intel Xeon)."]}